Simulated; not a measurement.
{"formula": "NbFeAs", "space_group": "F-43m", "property": "band gap", "method": {"name": "HSE06, without phonons or spin–orbit coupling, but for the values that name the coupling", "program": "dft", "known_error": "In our tests on eight compounds of Cr, Fe, Co or Ni without moments, HSE06's gap was always wider than the measured one, by 0.5 to 2.3 eV, about as much as it lay above plain r²SCAN's."}, "notes": ["The remaining notes are on the crystal's structure and ground state.", "r²SCAN puts the magnetic metals Cr, Fe and Co too low in energy beside many of their compounds, so one that has been made can seem unstable, most of all where that element is among its competing phases."], "values": {"band_gap_eV": 1.35, "gap_type": "indirect", "valence_top_at": "L", "conduction_bottom_at": "X", "least_direct_gap_eV": 2.27, "least_direct_gap_at": "X", "band_gap_with_spin_orbit_eV": 1.35}, "structure": {"cell": {"a": 5.663}, "sites": [["Nb", "4a", 0, 0, 0], ["Fe", "4c", 0.25, 0.25, 0.25], ["As", "4b", 0.5, 0.5, 0.5]], "relaxed_in": "r²SCAN", "starting_structure": "a calculated one from the Alexandria database"}, "ground_state": {"method": "r²SCAN", "program": "dft", "energy_above_hull_meV_per_atom": 79, "band_gap_eV": 0.81, "magnetic_order": "none"}, "notes_on_the_results": {"notes": ["Spin–orbit coupling doesn't change the gap in r²SCAN on this structure, and so is taken not to change HSE06's."]}, "run_times": {"this_property": ["HSE06 single point with band energies (3 atoms, 7×7×7 k-mesh, bands at 2 k-points): 11 s on 16 vCPUs (AMD EPYC).", "r²SCAN+SOC single point with band energies (3 atoms, 7×7×7 k-mesh, with a search for the band edges over many further k-points): 9 s on 4 vCPUs (AMD EPYC).", "Together these used 3.5 vCPU-minutes.", "Of these, the runs added for a study of the band edges with spin–orbit coupling (methods run: r²SCAN+SOC) used 36 vCPU-seconds.", "A calculation may also rest on runs that weren't added for it."]}}